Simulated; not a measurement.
{"formula": "AgAuZn2", "space_group": "P4/mmm", "property": "Bader charges", "method": {"name": "r²SCAN, with Bader's analysis of the density", "program": "our DFT code", "known_error": "In our tests on over 100 crystals, our DFT code's and VASP's mean charges of an element differed by 0.01 e in the median, and by about 0.3 e at most, in perchlorates, where our DFT code's match a calculation with all the electrons."}, "notes": ["A Bader charge is not an oxidation state: in a salt it's usually smaller, and in an alloy it also counts how the atoms share the space.", "Our own script averages the atoms' charges, and gives any maximum of the density on a bond between two like atoms of a non-metal or metalloid to those atoms.", "Electrons between the atoms, as in an electride, count as an atom's unless the density has a maximum there.", "The values leave out spin–orbit coupling."], "values": {"mean_charges_e": {"Ag": -0.2, "Au": -0.73, "Zn": 0.47}, "mean_basin_volumes_Å3": {"Ag": 17.2, "Au": 20.6, "Zn": 12.2}}, "structure": {"cell": {"a": 4.288, "c": 3.382}, "sites": [["Ag", "1a", 0, 0, 0], ["Au", "1c", 0.5, 0.5, 0], ["Zn", "2e", 0, 0.5, 0.5]], "relaxed_in": "r²SCAN", "starting_structure": "a calculated one from the Alexandria database"}, "ground_state": {"method": "r²SCAN", "program": "our DFT code", "energy_above_hull_meV_per_atom": 19, "magnetic_order": "none"}, "notes_on_the_results": {"notes": ["The remaining notes are on the crystal's structure and ground state.", "The crystal's relaxation began in space group Cmmm with 4 atoms in the primitive cell, and ended within 0.03 Å of the higher symmetry of space group P4/mmm.", "The crystal lies 19 meV per atom above another structure of this formula, a measured one (COD 2310025) in space group Fm-3m."]}, "run_times": {"this_property": ["Our DFT code, r²SCAN single point with Bader charges (4 atoms, 3,380 k-points): 25 s on 4 vCPUs (Intel Xeon)."]}}